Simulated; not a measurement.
{"formula": "AlTaO4", "space_group": "C2/m", "property": "Raman spectrum", "method": {"name": "harmonic modes at Γ, from force constants, Born charges and Raman tensors by perturbation theory in r²SCAN, with Placzek's formula for a powder's areas at 532 nm and 300 K, off resonance", "program": "The DFT code, with our own scripts for the modes, their symmetries and their areas", "known_error": "In our tests on 40 insulators, half of 110 measured Raman lines were met within 1.4%, and nine in ten within 7%; the line of largest area was the one that is measured strongest in 8 of 10 crystals (whose spectra we took from memory), and no efficiency was set against a measured one."}, "notes": ["Strongest means of largest area. Widths aren't calculated, and a narrow line may stand taller.", "Only a few kinds of bond are examined in naming a mode's motion, so it may also stretch others.", "The values leave out spin–orbit coupling.", "The remaining notes are on the crystal's structure and ground state.", "A real form can lie above another if it is made at high pressure or temperature. DFT can also misrank two forms, as r²SCAN puts rutile above anatase, and hcp Co above bcc.", "In a wide-gap oxide of Ti, V, Nb, Ta, Mo or W, the gap in r²SCAN is typically 0 to 15% below the measured edge of absorption, by our tests."], "structure": {"cell": {"a": 12.131, "b": 3.779, "c": 6.457, "beta": 107.69}, "sites": [["Al", "4i", 0.2009, 0, 0.3208], ["Ta", "4i", 0.1057, 0, 0.7334], ["O", "4i", 0.0576, 0, 0.3646], ["O", "4i", 0.1413, 0, 0.026], ["O", "4i", 0.2623, 0, 0.642], ["O", "4i", 0.3585, 0, 0.2974]], "relaxed_in": "r²SCAN", "starting_structure": "a measured one from the Crystallography Open Database"}, "values": {"lines_allowed_by_symmetry": 18, "strongest_line_cm-1": 945, "strongest_line_percent_of_area": 30, "strongest_line_efficiency_1e-9_per_cm_per_sr": 170, "total_efficiency_1e-9_per_cm_per_sr": 540, "lines": [{"frequency_cm-1": 97, "symmetry": "Bg", "area_percent_of_strongest": 21, "kinetic_energy_and_motion": "Ta 93%"}, {"frequency_cm-1": 136, "symmetry": "Ag", "area_percent_of_strongest": 4, "kinetic_energy_and_motion": "Ta 87%"}, {"frequency_cm-1": 171, "symmetry": "Ag", "area_percent_of_strongest": 3, "kinetic_energy_and_motion": "Ta 68%, O 23%"}, {"frequency_cm-1": 203, "symmetry": "Ag", "area_percent_of_strongest": 15, "kinetic_energy_and_motion": "O 79%, Ta 16%"}, {"frequency_cm-1": 241, "symmetry": "Bg", "area_percent_of_strongest": 18, "kinetic_energy_and_motion": "O 86%"}, {"frequency_cm-1": 283, "symmetry": "Bg", "area_percent_of_strongest": 18, "kinetic_energy_and_motion": "O 97%"}, {"frequency_cm-1": 341, "symmetry": "Bg", "area_percent_of_strongest": 3, "kinetic_energy_and_motion": "Al 80%, O 18%"}, {"frequency_cm-1": 352, "symmetry": "Ag", "area_percent_of_strongest": 4, "kinetic_energy_and_motion": "O 87%"}, {"frequency_cm-1": 424, "symmetry": "Ag", "area_percent_of_strongest": 34, "kinetic_energy_and_motion": "O 51%, Al 44%"}, {"frequency_cm-1": 436, "symmetry": "Ag", "area_percent_of_strongest": 25, "kinetic_energy_and_motion": "O 56%, Al 43%; stretches Al–O"}, {"frequency_cm-1": 453, "symmetry": "Ag", "area_percent_of_strongest": 7, "kinetic_energy_and_motion": "O 84%; stretches Al–O"}, {"frequency_cm-1": 466, "symmetry": "Ag", "area_percent_of_strongest": 11, "kinetic_energy_and_motion": "O 60%, Al 30%"}, {"frequency_cm-1": 514, "symmetry": "Ag", "area_percent_of_strongest": 6, "kinetic_energy_and_motion": "O 95%; stretches Ta–O"}, {"frequency_cm-1": 569, "symmetry": "Bg", "area_percent_of_strongest": 22, "kinetic_energy_and_motion": "O 94%; stretches Al–O and Ta–O"}, {"frequency_cm-1": 573, "symmetry": "Ag", "area_percent_of_strongest": 7, "kinetic_energy_and_motion": "O 64%, Al 32%"}, {"frequency_cm-1": 734, "symmetry": "Bg", "area_percent_of_strongest": 19, "kinetic_energy_and_motion": "O 99%; stretches Ta–O and Al–O"}, {"frequency_cm-1": 806, "symmetry": "Ag", "area_percent_of_strongest": 14, "kinetic_energy_and_motion": "O 95%; stretches Ta–O and Al–O"}, {"frequency_cm-1": 945, "symmetry": "Ag", "area_percent_of_strongest": 100, "kinetic_energy_and_motion": "O 96%; stretches Ta–O and Al–O"}], "optical_modes_by_where_symmetry_allows_them": {"Raman": "12Ag + 6Bg", "infrared": "5Au + 10Bu"}, "mean_electronic_permittivity": 3.65}, "ground_state": {"method": "r²SCAN", "program": "dft", "energy_above_hull_meV_per_atom": 7, "magnetic_order": "none"}, "notes_on_the_results": {"notes": ["In the vibration at 945 cm⁻¹, with the largest move of an atom taken as 0.1 Å, the first-order changes of length include 0.00 to +0.11 Å for Ta–O (1.81 to 2.15 Å long, and changing most at 1.81) and −0.11 to +0.01 Å for Al–O (1.82 to 1.98 Å long, and changing most at 1.82).", "A separate calculation of its harmonic spectrum, by frozen waves, found no imaginary mode at its own wavevectors.", "The remaining notes are on the crystal's structure and ground state.", "The crystal lies 7 meV per atom above another structure of this formula, a measured one (COD 9004254) in space group Pbcn."]}, "run_times": {"this_property": ["r²SCAN DFPT Γ-point phonons, permittivity and Born charges with their ground state (12 atoms, 72 k-points, further k-points of its own for the field's response): 15 s on 16 vCPUs (AMD EPYC).", "r²SCAN DFPT Raman tensors and χ⁽²⁾ with their ground state (12 atoms, 48 k-points, 75-point k-mesh for the density and further k-points of its own for the field's response): 42 s on 16 vCPUs (AMD EPYC).", "Together these used 15 vCPU-minutes."]}}